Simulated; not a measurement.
{"formula": "Co2NbSn", "space_group": "Fm-3m", "property": "surface energy and work function", "of": {"face": "(1 1 1)", "terminations": ["Nb, with Co at 0.89 Å beneath it as cut", "Co, with Sn at 0.89 Å beneath it as cut"]}, "method": {"name": "r²SCAN on a slab", "program": "dft", "known_error": "In our r²SCAN tests on four faces of Fe and Ni, work functions were 0.25 to 1.0 eV too low, and Fe's mean surface energy matched measurement; other magnets' are untested."}, "notes": ["The surface stress is rough: in our test on one face of a metal, it went from 0.8 to 1.9 N/m with the mesh and the thickness.", "The moments are sizes, for each element's outermost atoms, however deep those lie. Each is within a sphere whose radius is about 0.4 of its atom's shortest bond, so a change in that bond at the face changes the value by that alone.", "The cut breaks 24.3 Co–Nb (2.67 Å), 18.3 Co–Co (3.08 Å), 18.3 Nb–Sn (3.08 Å) and 12.2 Co–Sn (2.67 Å) bonds per nm², for the two new faces together.", "The slab's two sides differ, so its energy and stress are their means, and any pair of numbers is in the order of the terminations.", "The slab is bare and stoichiometric. A learned potential (PET-OMat) chose its cut and starting positions, from which r²SCAN relaxed it, with its middle held. A reconstruction may have been missed, and no other thickness was tried.", "The values leave out spin–orbit coupling.", "The remaining notes are on the crystal's structure and ground state.", "r²SCAN puts the magnetic metals Cr, Fe and Co too low in energy beside many of their compounds, so one that has been made can seem unstable, most of all where that element is among its competing phases.", "r²SCAN can give a metal moments that are too large, or that the real one lacks, and can choose the wrong order."], "caution": "Some of these results are doubtful; see the notes after them.", "structure": {"cell": {"a": 6.161}, "sites": [["Co", "8c", 0.25, 0.25, 0.25], ["Nb", "4a", 0, 0, 0], ["Sn", "4b", 0.5, 0.5, 0.5]], "relaxed_in": "r²SCAN", "starting_structure": "a measured one from the Crystallography Open Database", "slab": {"atoms": 12, "thickness_A": 10.7, "surface_cell": {"a": 4.36, "b": 4.36, "gamma": 120.0}}}, "values": {"mean_surface_energy_J_per_m2": 2.15, "work_function_eV": [3.63, 3.79], "mean_tensile_surface_stress_averaged_over_directions_N_per_m": 1.6, "outer_atoms_move_out_from_slab_middle_A": [{"Nb": -0.23}, {"Co": -0.41}], "moment_within_spheres_of_topmost_atoms_μB": [{"Co": 1.02}, {"Co": 0.96}], "their_moment_within_spheres_in_the_crystal_μB": [{"Co": 1.45}, {"Co": 1.45}]}, "ground_state": {"method": "r²SCAN", "program": "dft", "energy_above_hull_meV_per_atom": 95, "magnetic_order": "ferromagnetic"}, "notes_on_the_results": {"notes": ["Those differ slightly, which adds to the error of any difference between the runs, and can by itself fail a check.", "The slab was started in the crystal's magnetic order, and no other was tried, but the spins of some Co atoms near a face turned over.", "Another cut of this face gives 2.02 J/m².", "Another cut of this face gives 2.23 J/m²."]}, "run_times": {"this_property": ["The learned potential PET-OMat, first guess at the structure, which DFT may not use (4 atoms): 10 s on 4 vCPUs (Intel Xeon).", "The learned potential PET-OMat, screening and relaxations of candidate slabs, 3 runs (at most 96 atoms): from 24 s (1 face) to 1.9 min (8 faces) on 16 vCPUs (AMD EPYC), summing to 2.8 min.", "r²SCAN relaxation in a fixed cell, 4 runs (spin-polarised, cell with vacuum): from 31 s (16 atoms, 81 k-points, 5 steps) to 2.1 min (32 atoms, 36 k-points, 6 steps) on 16 vCPUs (AMD EPYC), summing to 5.0 min.", "r²SCAN single point, 8 runs (spin-polarised): from 19 s (12 atoms, 169 k-points, cell with vacuum) to 1.8 min (32 atoms, 81 k-points, cell with vacuum) on 16 vCPUs (AMD EPYC), summing to 8.6 min.", "r²SCAN single point, 2 runs (4 atoms, spin-polarised): 54 s (3,211 k-points) and 60 s (3,718 k-points) on 4 vCPUs (AMD EPYC).", "r²SCAN single point (4 atoms, 3,510 k-points, spin-polarised): 67 s on 4 vCPUs (AMD EPYC 9R45).", "r²SCAN relaxation in a fixed cell, 2 runs (spin-polarised, cell with vacuum): 3.9 min (12 atoms, 81 k-points, 4 steps) and 17 min (24 atoms, 45 k-points, 6 steps) on 16 vCPUs (AMD EPYC).", "Together these used 10 vCPU-hours.", "These runs were for 6 cuts of its faces together."]}}